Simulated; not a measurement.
{"formula": "FeNi9Pt2", "space_group": "P4/mmm", "property": "electric field gradients and quadrupole couplings", "method": {"name": "r²SCAN", "program": "dft", "known_error": "In our tests on 74 crystals, none a known magnet or with a U, 83 quadrupole couplings lay typically 10% from the measured ones, but small ones can be far off, and in four salts with nearly degenerate d orbitals Fe's Mössbauer splittings were mostly 1.6 to 3 times too large."}, "notes": ["Spin–orbit coupling is left out, which can move the gradients at and beside Pt. In our tests it moved some heavy elements' by next to nothing, and Bi's in Bi₂Se₃ by over half.", "The gradients are those of the magnetic state, whose order, uneven filling of the orbitals or slight distortion can give a site a gradient or an asymmetry that the structure's symmetry forbids.", "The remaining notes are on the crystal's structure and ground state.", "r²SCAN puts the magnetic metals Cr, Fe and Co too low in energy beside many of their compounds, so one that has been made can seem unstable, most of all where that element is among its competing phases.", "r²SCAN can give a metal moments that are too large, or that the real one lacks, and can choose the wrong order."], "caution": "Some of these results are doubtful; see the notes after them.", "structure": {"cell": {"a": 3.593, "c": 10.73}, "sites": [["Fe", "1a", 0, 0, 0], ["Ni", "1c", 0.5, 0.5, 0], ["Ni", "2e", 0, 0.5, 0.5], ["Ni", "2h", 0.5, 0.5, 0.3268], ["Ni", "4i", 0, 0.5, 0.1578], ["Pt", "2g", 0, 0, 0.3314]], "relaxed_in": "r²SCAN", "starting_structure": "a calculated one from the Alexandria database"}, "values": {"sites": null}, "ground_state": {"method": "r²SCAN", "program": "dft", "energy_above_hull_meV_per_atom": 12, "magnetic_order": "ferromagnetic"}, "notes_on_the_results": {"notes": ["The gradients are for atoms at rest. Vzz is the tensor's principal value of largest size, in 10²¹ V/m², and η its asymmetry. A site's number counts its element's sites in the structure's order. None is given as a value, since a gradient at Pt didn't settle.", "The gradient at Pt didn't settle, since its Vzz of about +0.40 changes by 0.16 on a coarser mesh of k-points.", "Vzz at other sites: Fe −0.55, Ni1 +1.12, Ni2 +1.21, Ni3 +1.42, Ni4 +2.64.", "At another element's site that isn't called unsure, a coarser mesh of k-points may change the gradient by up to a quarter, or by 0.04 × 10²¹ V/m² where it is small."]}, "run_times": {"this_property": ["r²SCAN single point with electric field gradients, 2 runs (12 atoms, spin-polarised, 800 eV cutoff): 62 s (600 k-points) and 1.7 min (1,296 k-points) on 16 vCPUs (AMD EPYC)."]}}